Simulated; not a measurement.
{"formula": "Ba3YZn4", "space_group": "P4/mmm", "property": "optical response and colour of a metal", "method": {"name": "r²SCAN", "program": "dft", "known_error": "In our tests on 21 metals, its reflectance near 633 nm missed the measured one by 4 percentage points in the median, but by 19 to 28 in copper, TiN and AuAl₂, and in an earlier test by 38 in VN."}, "notes": ["The spectrum is that of independent particles, without local fields or spin–orbit coupling. The free electrons' damping isn't calculated, but taken as 0.1 eV. The transitions between bands are smeared by 0.1 eV, and their lifetimes, which would smooth peaks and dips, are left out.", "A reflectance is a flat surface's at normal incidence, and the colour is that of its mirror reflection in daylight. They and ε are means over polarisations. The film is free-standing and has that mean ε, and the sunlight is AM1.5G. The sphere is far smaller than the wavelength, and a value for a range is a mean over photon energy. The dip is the lowest clear local minimum from 390 to 750 nm, and its place is only rough.", "The lowest plasmon is taken as the first energy at which ε₁ rises through zero with an ε₂ under 2, or under 5 if that zero is sharp. The strongest peak of energy loss can lie far higher. Over 8 eV ε₁ often grazes zero, so the plasmon can be many eV wide, and another zero could have counted. Its energy hasn't been tested against measurement."], "caution": "The crystal's structure or ground state is in some doubt; see the notes after the results.", "values": {"unscreened_plasma_energy_of_free_electrons_eV": 3.81, "least_unscreened_plasma_energy_over_polarisations_eV": 1.96, "polarisation_of_plasmon_and_onset": "across c", "lowest_plasmon_eV": 8.96, "interband_onset_eV": null, "reflectance_percent": {"450 nm": 60, "550 nm": 51, "633 nm": 58, "650 nm": 59}, "permittivity_at_633_nm": {"ε1": -6.1, "ε2": 12}, "dip_in_reflectance": {"wavelength_nm": 540, "reflectance_percent": 51}, "interband_ε2": {"0.5 eV": 69, "0.75 eV": 55, "1 eV": 25, "1.25 eV": 18, "1.5 eV": 14, "2 eV": 11, "3 eV": 4.6, "5 eV": 3.4}, "plasmonic_quality_−ε1/ε2_at_633_nm": 0.5, "colour_CIELAB": {"L*": 78, "a*": 5, "b*": -5, "C*": 7}, "sunlight_absorbed_by_an_opaque_piece_percent": 38, "daylight_through_a_10_nm_film_percent": 36, "width_of_hyperbolic_range_eV": 0.0, "absorption_of_a_small_sphere_in_water_um2_per_um3": {"400 to 700 nm": 31, "700 to 1350 nm": 7.4}, "mean_interband_ε2_from_800_to_2500_nm": 33}, "structure": {"cell": {"a": 3.905, "c": 15.957}, "sites": [["Ba", "1a", 0, 0, 0], ["Ba", "2g", 0, 0, 0.2651], ["Y", "1b", 0, 0, 0.5], ["Zn", "2h", 0.5, 0.5, 0.1296], ["Zn", "2h", 0.5, 0.5, 0.4123]], "relaxed_in": "r²SCAN", "starting_structure": "a guess, made by putting other elements into a known structure and scaling its cell"}, "ground_state": {"method": "r²SCAN", "program": "dft", "energy_above_hull_meV_per_atom": 86, "magnetic_order": "none"}, "notes_on_the_results": {"notes": ["The free electrons' plasma energy is 3.81 eV (4.5 across c and 2.0 along c). The plasmon is given for light polarised across c, where the crystal conducts best. With the transitions between bands, the lowest plasmon lies at 8.96 eV, where that polarisation's ε₁ rises through zero and ε₂, with the free electrons' part, is 0.78.", "Up to 8 eV, the mean ε₂ of the transitions between bands has a local peak of 6.7 at 4.0 eV. For light polarised across c, the ε₂ of the transitions between bands is already over 1 at 0.3 eV, the lowest energy that is looked at, so no onset is given. A clear window, in which it stays under 1 just above the plasmon, is looked for only where the plasmon lies under 5 eV.", "Between 0.5 and 5 eV, a small sphere of it in water absorbs with its most prominent peak at 3.31 eV, where its cross-section for each volume is 69 μm² per μm³ and ε is −2.5 + 4.0i for the polarisation that absorbs most. By 5 eV that cross-section has risen further, to 145. The sphere's plasmon needs ε₁ near −3.5 and a small ε₂.", "From 3.13 eV to 3.65 eV, ε₁ is negative for one polarisation and positive for another, and that is the widest of several such stretches. But to count as hyperbolic it has to be larger in size than ε₂ in both, and no such range is 0.05 eV wide. Within that stretch it comes nearest at 3.48 eV, where ε is −0.88 + 4.0i across c and 0.92 + 6.4i along c.", "The remaining notes are on the crystal's structure and ground state.", "The crystal's relaxation moved far from the starting structure."]}, "run_times": {"this_property": ["r²SCAN single point with independent-particle optics (8 atoms, 256 k-points, 128-point k-mesh for the optics, 134 bands, k·p interpolation between the k-points): 99 s on 4 vCPUs (AMD EPYC)."]}}